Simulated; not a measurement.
{"formula": "C32H30N2O8", "space_group": "P1", "property": "relaxed structure and formation energy", "method": {"name": "r²SCAN+rVV10", "program": "dft", "known_error": "On molecular and organic crystals with hydrogen in our tests, none with a Hubbard U, it put 14 formation energies 0.1 eV per atom below their measured enthalpies, and made volumes 5% too small, on average. Its competing phases and elements may have used any of our builds. Put on one zero, their energies agreed within 0.13 meV per atom in nine of ten, but about one magnetic run in fifty ended in another state."}, "notes": ["The hull is built from a list of measured and predicted phases of these elements, in the same method. Most of those were relaxed by a learned potential and then loosely by DFT, which in a few left the potential's cell as it was.", "The formation energy leaves out zero-point energy, which matters with so much hydrogen, and in our tests those of compounds rich in N–H bonds lay 0.06 to 0.19 eV per atom below their measured enthalpies.", "The cohesive energy is relative to free atoms, and not to free molecules.", "An organic compound can lie far above the hull and still keep, since its bonds change only over high barriers.", "The groups are judged by their atoms' distances, and leave out bonds to metals.", "A label such as C1 counts that element's sites, in the structure's order.", "The formation energy is relative to graphite, H₂ molecules, O₂ molecules and N₂ molecules.", "Our list of phases has no other structure of this formula, so none was compared.", "In a crystal of molecules, the gap in r²SCAN+rVV10 was typically 35 to 45% narrower than by G₀W₀ in our tests."], "values": {"formation_energy_eV_per_atom": -0.188, "energy_above_hull_meV_per_atom": 245, "cohesive_energy_eV_per_atom": 5.04, "band_gap_eV": 2.08, "gap_is_direct": true, "least_direct_gap_eV": 2.08, "density_g_per_cm3": 1.39, "volume_Å3_per_atom": 9.47, "magnetic_order": "none", "covalent_groups_of_non_metals_per_formula_unit": {"C32H30N2O8": 1}, "dimensions_of_bonding": 0, "is_polar": true, "nearest_neighbours_Å": {"H–N": 1.02, "C–H": 1.08, "C–O": 1.22, "O–N": 1.23, "C–C": 1.36}, "neighbours": {"C1, C19 and C30": "3 H at 1.09 Å and 1 C at 1.49 to 1.50 Å", "C2, C15 and C29": "2 C at 1.36 to 1.50 Å and 1 N at 1.38 to 1.46 Å", "C3, C5, C6, C8, C10, C12, C17, C18, C22, C25, C26, C27 and C32": "1 H at 1.08 to 1.09 Å and 2 C at 1.37 to 1.40 Å (C–C–C 118 to 121°)", "C4 and C13": "2 O at 1.22 to 1.36 Å and 1 C at 1.45 Å", "C7, C11, C14, C16 and C23": "3 C at 1.36 to 1.53 Å", "C9": "1 H at 1.09 Å and 3 C (1 at 1.50, 1 at 1.52 and 1 at 1.53 Å)", "C20 and C24": "1 O at 1.22 to 1.35 Å and 2 C at 1.40 to 1.52 Å", "C21, C28 and C31": "2 H at 1.09 to 1.10 Å (108 to 109° apart), 1 O at 1.42 to 1.45 Å and 1 C at 1.50 to 1.52 Å (O–C–C 106 to 110°)", "H1, H2, H3, H4, H5, H6, H7, H8, H9, H10, H11, H12, H13, H14, H15, H16, H17, H18, H19, H21, H22, H23, H24, H25, H26, H27, H28, H29 and H30": "1 C at 1.08 to 1.10 Å", "H20": "1 N at 1.02 Å, facing 1 O at 1.83 Å (N–H···O 170°)", "O1, O3 and O5": "2 C at 1.34 to 1.45 Å (114 to 118° apart)", "O2, O4 and O7": "1 C at 1.22 to 1.23 Å", "O6 and O8": "1 N at 1.23 Å", "N1": "1 H at 1.02 Å and 2 C at 1.38 Å (C–N–C 124°)", "N2": "2 O at 1.23 Å (123° apart) and 1 C at 1.46 Å"}, "lowest_mixture_of_other_formulas": [{"formula": "C", "share_of_atoms": 0.417}, {"formula": "H2O", "space_group": "R-3", "share_of_atoms": 0.25, "formation_energy_eV_per_atom": -1.067, "structure_is_from": "the Materials Project"}, {"formula": "NH3·H2O", "space_group": "Pbca", "share_of_atoms": 0.194, "formation_energy_eV_per_atom": -0.675}, {"formula": "CH4", "space_group": "I-43m", "share_of_atoms": 0.139, "formation_energy_eV_per_atom": -0.258, "structure_is_from": "the Materials Project"}], "energy_above_that_mixture_meV_per_atom": 245}, "structure": {"cell": {"a": 7.213, "b": 8.083, "c": 13, "alpha": 99.04, "beta": 100.08, "gamma": 110.02}, "sites": [["C", "1a", 0, 0, 0], ["C", "1a", -0.0042, 0.2483, 0.3503], ["C", "1a", 0.0058, 0.9895, 0.4124], ["C", "1a", 0.0628, 0.24, 0.7886], ["C", "1a", 0.0703, 0.3563, 0.4537], ["C", "1a", 0.0795, 0.0956, 0.5174], ["C", "1a", 0.1148, 0.28, 0.5393], ["C", "1a", 0.1522, 0.6042, 0.969], ["C", "1a", 0.2019, 0.403, 0.6529], ["C", "1a", 0.2106, 0.5504, 0.0617], ["C", "1a", 0.2302, 0.3029, 0.7388], ["C", "1a", 0.2933, 0.6735, 0.9109], ["C", "1a", 0.3874, 0.7198, 0.6348], ["C", "1a", 0.4012, 0.5553, 0.66], ["C", "1a", 0.4105, 0.2818, 0.7668], ["C", "1a", 0.4108, 0.5646, 0.0968], ["C", "1a", 0.4384, 0.0491, 0.2067], ["C", "1a", 0.4487, 0.9454, 0.28], ["C", "1a", 0.4625, 0.1687, 0.8386], ["C", "1a", 0.4713, 0.2321, 0.2429], ["C", "1a", 0.4723, 0.5065, 0.1968], ["C", "1a", 0.4929, 0.6872, 0.9453], ["C", "1a", 0.495, 0.0195, 0.3905], ["C", "1a", 0.5067, 0.9008, 0.4638], ["C", "1a", 0.5164, 0.3094, 0.3531], ["C", "1a", 0.5287, 0.2023, 0.4256], ["C", "1a", 0.5515, 0.633, 0.0379], ["C", "1a", 0.5566, 0.9834, 0.5835], ["C", "1a", 0.5778, 0.5278, 0.6877], ["C", "1a", 0.7867, 0.6425, 0.6822], ["C", "1a", 0.9291, 0.0905, 0.9175], ["C", "1a", 0.9637, 0.0652, 0.3271], ["H", "1a", 0.0304, 0.8848, 0.9621], ["H", "1a", -0.0046, 0.59, 0.9416], ["H", "1a", 0.0936, 0.4982, 0.467], ["H", "1a", 0.1106, 0.0323, 0.5826], ["H", "1a", 0.0927, 0.464, 0.6672], ["H", "1a", 0.1389, 0.0961, 0.0572], ["H", "1a", 0.1007, 0.4978, 0.1075], ["H", "1a", 0.2475, 0.7145, 0.8381], ["H", "1a", 0.3428, 0.0344, 0.8193], ["H", "1a", 0.4058, 0.9927, 0.1212], ["H", "1a", 0.3729, 0.5142, 0.2504], ["H", "1a", 0.4208, 0.8038, 0.2534], ["H", "1a", 0.4412, 0.0349, 0.6012], ["H", "1a", 0.4788, 0.2303, 0.9226], ["H", "1a", 0.5413, 0.4502, 0.3824], ["H", "1a", 0.5644, 0.2641, 0.5106], ["H", "1a", 0.6021, 0.7387, 0.8991], ["H", "1a", 0.6052, 0.1573, 0.8302], ["H", "1a", 0.6297, 0.5906, 0.2408], ["H", "1a", 0.7, 0.3546, 0.7452], ["H", "1a", 0.7073, 0.6436, 0.0652], ["H", "1a", 0.705, 0.0946, 0.6094], ["H", "1a", 0.7845, 0.6824, 0.606], ["H", "1a", 0.7905, -0.0004, 0.8571], ["H", "1a", 0.8523, 0.7676, 0.7453], ["H", "1a", 0.8871, 0.5686, 0.6922], ["H", "1a", 0.8844, 0.9536, 0.0441], ["H", "1a", 0.9026, 0.2085, 0.9545], ["H", "1a", 0.9065, 0.9865, 0.2449], ["H", "1a", 0.9831, 0.8473, 0.3977], ["O", "1a", 0.0906, 0.1493, 0.8634], ["O", "1a", 0.2277, 0.7429, 0.6117], ["O", "1a", 0.4554, 0.3221, 0.165], ["O", "1a", 0.4791, 0.7415, 0.4326], ["O", "1a", 0.5697, 0.8528, 0.6425], ["O", "1a", 0.8946, 0.2383, 0.1699], ["O", "1a", 0.9059, 0.2696, 0.7655], ["O", "1a", 0.9682, 0.491, 0.2838], ["N", "1a", 0.5693, 0.3779, 0.7275], ["N", "1a", 0.9494, 0.3317, 0.2621]], "relaxed_in": "r²SCAN+rVV10", "before_relaxation": {"source": "a measured one from the Crystallography Open Database", "space_group": "P1", "cell": {"a": 7.365, "b": 8.177, "c": 13.329, "alpha": 97.91, "beta": 100.35, "gamma": 109.3}, "sites": [["C", "1a", 0, 0, 0], ["C", "1a", 0.0018, 0.2378, 0.3687], ["C", "1a", 0.011, 0.9867, 0.4357], ["C", "1a", 0.0664, 0.2376, 0.7936], ["C", "1a", 0.0743, 0.3417, 0.4665], ["C", "1a", 0.0838, 0.0907, 0.5356], ["C", "1a", 0.1193, 0.2724, 0.5525], ["C", "1a", 0.1663, 0.6042, 0.9869], ["C", "1a", 0.2068, 0.3959, 0.66], ["C", "1a", 0.2263, 0.5502, 0.0756], ["C", "1a", 0.2335, 0.2993, 0.7467], ["C", "1a", 0.2971, 0.6666, 0.9297], ["C", "1a", 0.3898, 0.7051, 0.6361], ["C", "1a", 0.4021, 0.5395, 0.6645], ["C", "1a", 0.4077, 0.2759, 0.775], ["C", "1a", 0.4173, 0.5592, 0.1076], ["C", "1a", 0.4256, 0.0456, 0.2196], ["C", "1a", 0.4399, 0.9427, 0.2907], ["C", "1a", 0.4598, 0.1652, 0.8481], ["C", "1a", 0.4627, 0.2267, 0.2545], ["C", "1a", 0.4772, 0.5003, 0.2068], ["C", "1a", 0.4861, 0.6787, 0.9583], ["C", "1a", 0.4896, 0.0097, 0.3969], ["C", "1a", 0.5045, 0.8904, 0.4682], ["C", "1a", 0.5107, 0.2955, 0.3601], ["C", "1a", 0.5268, 0.1889, 0.4303], ["C", "1a", 0.5486, 0.6205, 0.0497], ["C", "1a", 0.5543, 0.9631, 0.5835], ["C", "1a", 0.5705, 0.5083, 0.6904], ["C", "1a", 0.775, 0.6131, 0.6815], ["C", "1a", 0.9352, 0.0906, 0.9209], ["C", "1a", 0.9695, 0.0602, 0.3511], ["H", "1a", 0.0123, 0.894, 0.9661], ["H", "1a", 0.0362, 0.5978, 0.9662], ["H", "1a", 0.0941, 0.4617, 0.4756], ["H", "1a", 0.1093, 0.0394, 0.592], ["H", "1a", 0.1137, 0.4541, 0.6728], ["H", "1a", 0.126, 0.0771, 0.0443], ["H", "1a", 0.1357, 0.5066, 0.1148], ["H", "1a", 0.2555, 0.7022, 0.8692], ["H", "1a", 0.3513, 0.0542, 0.8355], ["H", "1a", 0.3915, 0.9965, 0.1486], ["H", "1a", 0.3993, 0.5199, 0.2554], ["H", "1a", 0.4154, 0.8233, 0.2668], ["H", "1a", 0.4537, 0.0067, 0.6006], ["H", "1a", 0.4856, 0.2269, 0.9188], ["H", "1a", 0.5323, 0.4142, 0.3842], ["H", "1a", 0.5633, 0.2379, 0.5015], ["H", "1a", 0.5752, 0.7245, 0.9188], ["H", "1a", 0.5758, 0.1439, 0.8366], ["H", "1a", 0.6163, 0.5662, 0.2397], ["H", "1a", 0.6522, 0.318, 0.7304], ["H", "1a", 0.678, 0.6245, 0.0694], ["H", "1a", 0.6805, 0.0615, 0.6038], ["H", "1a", 0.7705, 0.6276, 0.6109], ["H", "1a", 0.8133, 0.0106, 0.8721], ["H", "1a", 0.823, 0.7275, 0.7275], ["H", "1a", 0.8622, 0.5514, 0.7003], ["H", "1a", 0.9042, 0.9697, 0.0411], ["H", "1a", 0.9112, 0.1923, 0.9539], ["H", "1a", 0.9208, 0.9908, 0.2838], ["H", "1a", 0.9899, 0.8664, 0.4253], ["O", "1a", 0.0905, 0.1468, 0.867], ["O", "1a", 0.2379, 0.7288, 0.6137], ["O", "1a", 0.4414, 0.315, 0.1773], ["O", "1a", 0.4782, 0.7359, 0.4377], ["O", "1a", 0.5649, 0.8282, 0.6394], ["O", "1a", 0.8997, 0.2241, 0.1927], ["O", "1a", 0.9154, 0.2663, 0.7691], ["O", "1a", 0.9739, 0.4681, 0.2964], ["N", "1a", 0.5594, 0.3597, 0.7318], ["N", "1a", 0.9555, 0.3144, 0.2787]]}}, "measured": ["Measured at 295 K: a = 7.365 Å, b = 8.177 Å, c = 13.329 Å, α = 97.91°, β = 100.35° and γ = 109.30° (Wu et al., Acta Crystallographica E, 2007; COD 2216834). The relaxed volume is 6.4% smaller. In the measured cell, the relaxed fractional coordinates put every atom but H within 0.19 Å of its measured place, and every H within 0.41 Å. A measured place of H is often rough, above all where it was found with X-rays, which hardly see H and put it too near the atom that it is bonded to. One N atom's 2 nearest O in the measured crystal lie at a mean of 1.20 Å, and in the relaxed one the same atoms lie at a mean of 1.23 Å. One C atom's 2 nearest O in the measured crystal lie at a mean of 1.26 Å, and in the relaxed one the same atoms lie at a mean of 1.29 Å. Either the calculation or the measurement may be at fault, since published coordinates are often much less sure than the cell."], "notes_on_the_results": {"notes": ["DFT reaches this structure both by itself and after a learned potential has taken the relaxation's first steps. No distortion of lower symmetry was looked for, except any that an order of spins or orbitals brings, so the crystal may be unstable against one.", "Its volume ends 6% smaller than in the measured structure from which it began. The calculation leaves out thermal and zero-point expansion.", "The strongest bonds, judged by their lengths, form separate C₃₂H₃₀O₈N₂ groups, and the shortest contact between those is H–O at 1.83 Å. Between atoms other than H it is O–N at 2.84 Å.", "No moments survive from a start with parallel spins.", "The band gap is direct, at the zone-boundary point k = (0.5, −0.5, 0). Here k is in the reciprocal axes of the conventional cell."]}, "run_times": {"relaxation_and_ground_state": ["The learned potential PET-MAD, first guess at the structure, which DFT may not use (72 atoms): 75 s on 4 vCPUs (Intel Xeon).", "r²SCAN+rVV10 single point, 2 runs (72 atoms, 18 k-points, spin-polarised): 53 to 63 s each on 16 vCPUs (Intel Xeon).", "r²SCAN+rVV10 relaxation, 4 runs (72 atoms): from 41 s (18 k-points, 2 steps) to 77 s (12 k-points, 13 steps) on 16 vCPUs, summing to 3.8 min.", "r²SCAN+rVV10 single point with band energies, 2 runs (72 atoms, 18 k-points): 56 s (bands at 47 k-points) and 84 s (bands at 96 k-points) on 16 vCPUs (Intel Xeon).", "Together these used 2.2 vCPU-hours."]}}